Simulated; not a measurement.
{"what": "the N 1s and Ga 2p XPS lines at a defect", "defect": "interstitial H", "place": "5.4 Å into the GaN from interface 2, the N face, (000-1), of GaN under Si₃N₄", "stack": "Si₃N₄ on the polar faces of GaN", "series": ["XPS lines: interstitial H in a stack of Si₃N₄ on the polar faces of GaN, by its depth at interface 2, the N face, (000-1), of GaN under Si₃N₄"], "model": "The clean cell has 292 atoms and is 11.5 × 11.5 Å in the plane. It repeats 12 Å of GaN and 11 Å of amorphous Si₃N₄, with no vacuum. In the plane the GaN has r²SCAN's lattice constant (a = 3.184 Å). The film is one small network of about 3.0 g/cm³, which stands in for the glass. 10% of its atoms are H, which its band edges and permittivity leave out. Interface 1 has 13 Ga–N bonds to the film. Interface 2 has seven N–Si bonds to the film, with three threefold N atoms left unbonded to it. Both faces' bonding was chosen by counting electrons, to fill every bond and to offset the crystal's polarisation. In r²SCAN the highest filled level, which lies mostly on N in the film, is 0.4 eV over the channel's valence edge. The cell has one twofold N atom, five fourfold N atoms and one fivefold Si atom. The cell is one of 48 networks that were annealed by switching bonds under a model of springs, with 21 H atoms on chosen sorts of site. The learned potential PET-MAD relaxed the lowest, and r²SCAN chose among eight for a low energy, a clean gap, a small field in the channel and a usual density. The cell was aged until 47 anneals and pushes with PET-MAD proposed nothing that r²SCAN put 0.01 eV lower. r²SCAN then relaxed its atoms and its period. A real interface has many local structures, and this is only one.", "method": "XPS binding energies by ΔSCF in VASP 6.6.1, with plane waves to 420 eV and PAW potentials, in the screened hybrid HSE06, the meta-GGA r²SCAN and the GGA PBEsol, each self-consistent. A binding energy is the total energy with one core electron taken from one atom, less the ground state's, with the atoms held. The valence electrons relax about the hole. The hole is spherical and has no spin, and the other core electrons are frozen, so there are no multiplets, spin–orbit splittings, satellites or widths. The structures were relaxed beforehand in our DFT code's HSE06. The runs have the one k-point (¼, ¼, ¼). The electron leaves the cell, and the hole's periodic images are removed by this study's own solution of Komsa and Pasquarello's model, with the layers' calculated optical permittivities. That leaves a lone hole at its nearest interface, with the thick layer on each side going on for ever, and with any layer of under 8.5 Å between them as it is. No layer has free carriers. The defect has the lowest form that a search found near its site, from starts that were built by rule or proposed by learned potentials. It's named as it was built, and its bonds show what it became. Only a few of the added and near atoms have a hole. Most near ones were picked for a bond to an added atom or for the largest change of their potential in our DFT code, so they aren't typical. Each charge has the spin that a search for lower electronic states found in our DFT code, and keeps it with the hole. Of the charges that stayed at the defect, those given are up to three that HSE06 has lowest as the Fermi level crosses the gap of GaN, with the one at its top, and the neutral one of a bare O vacancy. None under −4 was tried, and those over +4 only for some impurities and added protons. The defect's own images are removed by that model too, with static permittivities, and its cell is lined up with the clean stack at the far atoms. The PAW files are Ga_d, H, N and Si_GW. VASP's warning from BRMIX comes once, as a charged cell's run starts from neutral atoms' densities, and is harmless there. Where mixing didn't settle, a run went on by direct minimisation, and any error from FEXCP is that first try's.", "known_errors": "Against measurements, this study's HSE06 values (r²SCAN's at metals) were off on average by 0.32 eV (28.4%) in 55 shifts of atoms at interfaces or defects (with the right sign in 50 of the 51 of 0.3 eV or more), 0.33 eV (12.1%) in 16 shifts between layers (with the right sign in 16 of the 16 of 0.3 eV or more) and 0.42 eV (42% of a typical shift of 1 eV) in 38 lines counted from another element's or from a metal's Fermi level. Our marks are 25% with nine right signs in ten for each of the first two groups, and 0.5 eV for the third. By those, the first misses. Without GeO₂'s values, whose miss led us to change Ge's PAW file, the first group was 0.29 eV (26.6%) off, and the first misses. 49 more measured values have no calculated one. A measured peak's assignment to a bonding is itself often inferred, and some were measured on another shell, as Ga's and Ge's 3d. Of the shifts in the first two groups, Ga's 6 were 0.39 eV (55%) off, too small. As a test of the frozen core, HSE06's shifts between gas molecules were set against all-electron ΔSCF in PySCF: N 1s was, on average over 5 shifts, 0.07 eV (2%) off; Ga 2p was, on average over 2 shifts, 0.08 eV (5%) too large. In r²SCAN, a cell of twice the area moved six shifts in three clean stacks by up to 0.04 eV (4% of a shift of 1 eV), and a 4 × 4 mesh of k-points by up to 0.01. A shift between two layers includes this model's interface dipole. Its error can only be judged from the band offsets, which have the functional's own error too. In our DFT code's HSE06 its barrier for holes from amorphous Si₃N₄ into GaN, at its (0001) face, is 0.10 eV (23%) over the median of 4 laboratories' measurements, which span 1.6 eV. In our DFT code's HSE06 its barrier for holes from GaN into amorphous Si₃N₄, at its (000-1) face, is 0.51 eV (11% of the latter layer's calculated gap) under the median of 2 laboratories' measurements. Over this study's defects the size checks average 0.02, 0.03 and 0.07 eV at charges 0, ±1 and ±2 (about 9, 3 and 6% of the initial-state changes), though far-reaching forms have none. At ±3 and ±4, where few have one, the correction for the defect's images averages 0.4 eV (25%). No higher charge has one, so those are the least sure. ", "conventions": "A shift is positive where the binding energy is higher, and counts from a layer's mean line in the clean stack: N 1s and Ga 2p from that of the GaN. A mean line is that of the layer's regular inner atoms, with their mean initial state and the mean screening of up to three of them. A shift's initial-state part is that of the core's Kohn–Sham level in the ground state, and its final-state part is the rest, which comes from how the hole is screened. Each binding energy is calculated as a difference from the same line in a gas, and put on an absolute scale by the measured N 1s at 405.56 eV in NH₃ (as given in Huang, J. Chem. Theory Comput., 20, 7990, 2024). A shift uses no measured value. The valence edge of GaN is its bulk's, at the layer's middle in the clean stack, in each functional's own bands, and a crystal's includes spin–orbit coupling. Its distance from this cell's last filled level is our DFT code's, with r²SCAN's for PBEsol. A measurement from the Fermi level is higher by that level's height over the edge. An IAO charge is an atom's charge in our DFT code's intrinsic atomic orbitals, in HSE06, without the hole. Atoms keep their numbers in the clean stack. A depth counts from the plane that divides two layers, which an interface's own atoms can lie on either side of. Interface 1 is the Ga face, (0001), of GaN under Si₃N₄. Interface 2 is the N face, (000-1), of GaN under Si₃N₄. Added atoms follow the last. A change is an atom's binding energy with the defect, less its own in the clean stack. Places in Å count from the defect's centre, with z across the layers. A size check is what a cell of twice the area, relaxed again, would add to a line's initial-state part, going by the potential at that atom in our DFT code's HSE06. The values don't include it.", "mean_lines_of_the_clean_stack": [{"line": "Ga 2p", "layer": "GaN", "inner_atoms": 45, "of_which_a_hole_counts_in_the_mean": 1, "shift_eV": "the zero", "Ga 2p binding energy from the valence edge of GaN, less that of gaseous GaCl₃ from the vacuum, eV": {"HSE06": -11.12, "r²SCAN": -10.55, "PBEsol": -10.24}, "standard_deviation_of_their_initial_state_shifts_in_PBEsol_eV": 0.06, "slope_of_the_layer's_initial_state_shifts_along_z_in_PBEsol_eV_per_nm": -0.04, "part of the line that is screening by the other layers, in the continuum model, eV": 0.02}, {"line": "N 1s", "layer": "GaN", "inner_atoms": 45, "of_which_a_hole_counts_in_the_mean": 1, "shift_eV": "the zero", "N 1s binding energy from the valence edge of GaN, eV": {"HSE06": 395.25, "r²SCAN": 395.7, "PBEsol": 396.15}, "standard_deviation_of_their_initial_state_shifts_in_PBEsol_eV": 0.08, "slope_of_the_layer's_initial_state_shifts_along_z_in_PBEsol_eV_per_nm": -0.04, "part of the line that is screening by the other layers, in the continuum model, eV": 0.02}, {"line": "N 1s", "layer": "amorphous Si₃N₄", "inner_atoms": 38, "of_which_a_hole_counts_in_the_mean": 3, "shift_eV": {"HSE06": 0.13, "r²SCAN": 0.16, "PBEsol": 0.1}, "N 1s binding energy from the valence edge of GaN, eV": {"HSE06": 395.39, "r²SCAN": 395.87, "PBEsol": 396.26}, "standard_deviation_of_their_initial_state_shifts_in_PBEsol_eV": 0.32, "slope_of_the_layer's_initial_state_shifts_along_z_in_PBEsol_eV_per_nm": 0.22, "part of the line that is screening by the other layers, in the continuum model, eV": -0.03}], "the_same_atoms_in_the_clean_stack": [{"atom": "N62", "place": "6.0 Å into the GaN from interface 2", "bonds_angstrom": {"Ga88": 1.936, "Ga76": 1.949, "Ga78": 1.951, "Ga47": 1.956}, "iao_charge": -0.85, "N 1s shift, eV": {"HSE06": 0.03, "r²SCAN": 0.03, "PBEsol": 0.03}, "parts_of_PBEsol's_shift_eV": {"initial_state": 0.01, "final_state": 0.02}}, {"atom": "Ga55", "place": "4.0 Å into the GaN from interface 2", "bonds_angstrom": {"N40": 1.945, "N41": 1.947, "N70": 1.952, "N43": 1.954}, "iao_charge": 0.84, "Ga 2p shift, eV": {"HSE06": 0.13, "r²SCAN": 0.12, "PBEsol": 0.11}, "parts_of_PBEsol's_shift_eV": {"initial_state": 0.11, "final_state": 0.0}}, {"atom": "Ga47", "place": "4.0 Å into the GaN from interface 2", "bonds_angstrom": {"N33": 1.927, "N31": 1.939, "N62": 1.956, "N43": 1.978}, "iao_charge": 0.86, "Ga 2p shift, eV": {"HSE06": 0.05, "r²SCAN": 0.05, "PBEsol": 0.05}, "parts_of_PBEsol's_shift_eV": {"initial_state": 0.04, "final_state": 0.01}}], "with_the_defect": [{"charge": "+1", "net_spin_moment_mu_B": 0, "Fermi levels at which our DFT code's HSE06 has it lowest of the charges that stayed at the defect, in eV over the valence edge of GaN where that layer comes nearest, in a gap of 3.21 eV": [0.0], "place": "5.2 Å into the GaN from interface 2", "new_bonds_angstrom": {"Ga47–H293": 1.95, "N62–H293": 1.01}, "broken_bonds_angstrom": {"Ga47–N62": 2.91}, "atoms_with_a_hole": [{"atom": "N62", "which": "bonded to the added H", "place": "6.2 Å into the GaN from interface 2", "bonds_angstrom": {"H293": 1.007, "Ga88": 1.95, "Ga76": 1.957, "Ga78": 1.959}, "iao_charge": -0.79, "N 1s shift, eV": {"HSE06": 1.32, "r²SCAN": 1.3, "PBEsol": 1.13}, "parts_of_PBEsol's_shift_eV": {"initial_state": 0.76, "final_state": 0.37}, "change_eV": {"HSE06": 1.29, "r²SCAN": 1.27, "PBEsol": 1.1}, "parts_of_PBEsol's_change_eV": {"initial_state": 0.75, "final_state": 0.35}, "size_check_eV": 0.01}, {"atom": "Ga55", "which": "3.6 Å from the defect's centre", "place": "4.0 Å into the GaN from interface 2", "bonds_angstrom": {"N40": 1.938, "N41": 1.941, "N70": 1.949, "N43": 1.969}, "iao_charge": 0.85, "Ga 2p shift, eV": {"HSE06": 0.53, "r²SCAN": 0.5, "PBEsol": 0.47}, "parts_of_PBEsol's_shift_eV": {"initial_state": 0.47, "final_state": 0.0}, "change_eV": {"HSE06": 0.4, "r²SCAN": 0.39, "PBEsol": 0.37}, "parts_of_PBEsol's_change_eV": {"initial_state": 0.36, "final_state": 0.01}, "size_check_eV": 0.02}, {"atom": "Ga47", "which": "bonded to the added H", "place": "3.3 Å into the GaN from interface 2", "bonds_angstrom": {"N31": 1.869, "N33": 1.875, "N43": 1.887, "H293": 1.948}, "iao_charge": 0.87, "Ga 2p shift, eV": {"HSE06": 1.35, "r²SCAN": 1.29, "PBEsol": 1.21}, "parts_of_PBEsol's_shift_eV": {"initial_state": 1.32, "final_state": -0.11}, "change_eV": {"HSE06": 1.3, "r²SCAN": 1.24, "PBEsol": 1.17}, "parts_of_PBEsol's_change_eV": {"initial_state": 1.28, "final_state": -0.11}, "size_check_eV": 0.01}], "near_atoms_angstrom": {"H293": [0.0, 0.0, 0.0], "N62": [-0.17, 0.13, 0.98], "Ga47": [-0.25, 0.17, -1.92], "Ga78": [1.65, 0.68, 1.48], "Ga76": [-0.64, -1.7, 1.49], "N33": [1.56, 0.65, -1.87], "Ga88": [-1.53, 1.45, 1.4], "N31": [-0.67, -1.65, -1.95], "N43": [-1.57, 1.52, -1.97], "N64": [2.89, -0.61, 0.76], "N61": [0.68, -2.9, 0.74], "Ga49": [2.88, -0.63, -1.19], "Ga46": [0.68, -2.91, -1.23], "N65": [2.01, 2.44, 0.73], "N69": [-2.38, -2.14, 0.74], "Ga50": [2.0, 2.46, -1.24], "Ga54": [-2.41, -2.12, -1.23], "Ga55": [-3.3, 0.91, -1.25]}, "PBEsol's initial-state changes of the near atoms' lines, with no hole, eV": {"N62 1s": 0.75, "Ga47 2p": 1.28, "Ga78 2p": 0.38, "Ga76 2p": 0.39, "N33 1s": 0.7, "Ga88 2p": 0.42, "N31 1s": 0.66, "N43 1s": 0.61, "N64 1s": 0.35, "N61 1s": 0.35, "Ga49 2p": 0.4, "Ga46 2p": 0.4, "N65 1s": 0.36, "N69 1s": 0.35, "Ga50 2p": 0.4, "Ga54 2p": 0.38}}, {"charge": "−1", "net_spin_moment_mu_B": 0, "place": "4.7 Å into the GaN from interface 2", "new_bonds_angstrom": {"Ga47–H293": 1.81, "Ga54–H293": 1.86, "Ga55–H293": 1.8}, "atoms_with_a_hole": [{"atom": "N62", "which": "2.3 Å from the defect's centre", "place": "6.0 Å into the GaN from interface 2", "bonds_angstrom": {"Ga78": 1.909, "Ga88": 1.937, "Ga76": 1.943, "Ga47": 1.998}, "iao_charge": -0.85, "N 1s shift, eV": {"HSE06": -0.6, "r²SCAN": -0.58, "PBEsol": -0.55}, "parts_of_PBEsol's_shift_eV": {"initial_state": -0.52, "final_state": -0.03}, "change_eV": {"HSE06": -0.63, "r²SCAN": -0.61, "PBEsol": -0.57}, "parts_of_PBEsol's_change_eV": {"initial_state": -0.53, "final_state": -0.04}, "size_check_eV": 0.0}, {"atom": "Ga55", "which": "bonded to the added H", "place": "4.0 Å into the GaN from interface 2", "bonds_angstrom": {"H293": 1.797, "N43": 1.98, "N40": 1.981, "N70": 1.994, "N41": 2.027}, "iao_charge": 0.81, "Ga 2p shift, eV": {"HSE06": -0.6, "r²SCAN": -0.61, "PBEsol": -0.59}, "parts_of_PBEsol's_shift_eV": {"initial_state": -0.56, "final_state": -0.03}, "change_eV": {"HSE06": -0.73, "r²SCAN": -0.73, "PBEsol": -0.69}, "parts_of_PBEsol's_change_eV": {"initial_state": -0.67, "final_state": -0.02}, "size_check_eV": -0.01}, {"atom": "Ga47", "which": "bonded to the added H", "place": "4.0 Å into the GaN from interface 2", "bonds_angstrom": {"H293": 1.806, "N31": 1.973, "N33": 1.995, "N62": 1.998, "N43": 2.016}, "iao_charge": 0.83, "Ga 2p shift, eV": {"HSE06": -0.65, "r²SCAN": -0.65, "PBEsol": -0.63}, "parts_of_PBEsol's_shift_eV": {"initial_state": -0.61, "final_state": -0.02}, "change_eV": {"HSE06": -0.7, "r²SCAN": -0.7, "PBEsol": -0.68}, "parts_of_PBEsol's_change_eV": {"initial_state": -0.65, "final_state": -0.03}, "size_check_eV": -0.01}], "near_atoms_angstrom": {"H293": [0.0, 0.0, 0.0], "Ga55": [-1.23, 1.14, -0.64], "Ga47": [1.64, 0.43, -0.63], "Ga54": [-0.41, -1.7, -0.65], "N70": [-1.35, 1.27, 1.35], "N62": [1.81, 0.48, 1.36], "N69": [-0.44, -1.85, 1.35], "N43": [0.45, 1.88, -1.39], "N31": [1.36, -1.36, -1.39], "N40": [-1.81, -0.56, -1.47], "Ga88": [0.45, 1.73, 1.94], "Ga85": [-1.75, -0.54, 1.93], "Ga76": [1.33, -1.3, 1.97], "Ga48": [0.9, 3.58, -0.65], "Ga52": [-3.53, -1.05, -0.72], "Ga46": [2.64, -2.6, -0.68], "Ga28": [0.42, 1.84, -3.27]}, "PBEsol's initial-state changes of the near atoms' lines, with no hole, eV": {"Ga55 2p": -0.67, "Ga47 2p": -0.65, "Ga54 2p": -0.6, "N70 1s": -0.54, "N62 1s": -0.53, "N69 1s": -0.46, "N43 1s": -0.74, "N31 1s": -0.7, "N40 1s": -0.69, "Ga88 2p": -0.33, "Ga85 2p": -0.32, "Ga76 2p": -0.33, "Ga48 2p": -0.4, "Ga52 2p": -0.37, "Ga46 2p": -0.39, "Ga28 2p": -0.45}}], "agreement_of_the_functionals_on_the_changes": {"margin": 0.1, "all methods": {"on_each_atom's_sign": {"agree": 6, "disagree": 0}, "on_each_pair's_order": {"agree": 11, "disagree": 0, "too_close_to_tell": 4}}, "r²SCAN against HSE06": {"on_each_atom's_sign": {"agree": 6, "disagree": 0}, "on_each_pair's_order": {"agree": 11, "disagree": 0, "too_close_to_tell": 4}, "mean_difference": -0.0117, "mean_absolute_difference_as_percent_of_the_mean_size": 2.2, "mean_absolute_difference_in_changes_between_atoms_as_percent_of_their_mean_size": 2.7}, "PBEsol against HSE06": {"on_each_atom's_sign": {"agree": 6, "disagree": 0}, "on_each_pair's_order": {"agree": 11, "disagree": 0, "too_close_to_tell": 4}, "mean_difference": -0.0383, "mean_absolute_difference_as_percent_of_the_mean_size": 9.3, "mean_absolute_difference_in_changes_between_atoms_as_percent_of_their_mean_size": 10.6}}, "median minutes for one hole on 32 CPUs, with each functional starting from the last one's orbitals": {"PBEsol": 5.1, "r²SCAN": 5.5, "HSE06": 43.9}, "run_times": ["single points of the ground state in VASP, in PBEsol, then r²SCAN, then HSE06, 3 runs (292 to 293 atoms): 3,835 to 8,676 s each on 32 vCPUs (AMD EPYC, Intel Xeon).", "single points with a core hole in VASP, in PBEsol, then r²SCAN, then HSE06, 14 runs (292 to 293 atoms): 1,924 to 4,990 s each on 32 vCPUs (AMD EPYC, Intel Xeon)."]}